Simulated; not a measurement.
{"material": "ZnO with Cd on 25% of the cation sites, stress-free", "series": ["ZnO with 12 X on cation sites, in a cell of 48 formula units, stress-free: the element X changes", "ZnO with n Cd on cation sites, in a cell of 48 formula units, stress-free: the number n changes"], "method": "Plane-wave PAW DFT in our DFT code, with static nuclei, in a neutral periodic cell of 48 formula units, Zn36Cd12O48. Structures were searched with the learned potential PET-MAD, which also proposed the steps, and relaxed on r²SCAN+rVV10's forces at the k-point (¼, ¼, ¼). Values in r²SCAN, PBEsol and LDA are each relaxed again in that functional, on its own lattice, and HSE06's are single points on the r²SCAN+rVV10 structures. Energies, gaps and charges are taken on four k-points that include Γ, after a search for lower electronic states, which also tries spin in the main method, and in the others if the gap is narrow. A gap is between the last filled and the first empty level there, a defect's included. The smooth cutoff is centred at 570 eV, or 510 eV in HSE06. The cell's size and c/a are free, and it keeps its hexagonal or cubic shape. The cations are in one fixed quasi-random arrangement. Coordinations are Hoppe's effective ones, with their weighted bond lengths. The layered structure is the wurtzite's own cell, relaxed with each column's mean buckling held at zero, so it needn't be a minimum. Rock salt and zinc blende have a quasi-random arrangement of their own. Two cells' levels are lined up by the mean electrostatic potential at their O atoms. There is no vibrational, surface or interface energy.", "known_errors": ["The checks against measurements give mean differences, for r²SCAN+rVV10 unless another method is named. Our marks were set beforehand. A value's is in brackets, and changes between compositions or stresses have to be within 50% of their size, with 80% going the right way.", "The lattice constant a, against AlScN and GaScN films: 0.8% off on 13 values (mark 1%); the changes are 31% off; 9 of 9 go the right way. This met our marks.", "The ratio c/a, against AlScN, AlBN, GaScN and ZnMgO films: 0.9% off on 20 values (mark 1.5%); the changes are 33% off; 12 of 12 go the right way. This met our marks.", "The HSE06 gap, against AlScN, AlBN, AlYN and ZnMgO films: 12% off on 13 values (mark 10%); the changes are 39% off; 7 of 8 go the right way. This missed our marks.", "The dopant's share past which rock salt is lower than wurtzite, against where it first appears in films: 33% off on 4 values (mark 25%). This missed our marks. It's 49% against 35 to 40% in AlScN, 37% against 58% in ZnMgO, and 19% against 30% in AlCrN.", "Other dopants weren't checked, nor the effects of vacancies or strain.", "VASP's r²SCAN+rVV10 differs by 1% on 7 energies (of 339 meV per formula unit on average).", "In undoped crystals, on 33 energies (of 350 meV per formula unit on average), the differences from the RPA are 3% for r²SCAN+rVV10, 5% for r²SCAN, 9% for PBEsol, 6% for LDA and 4% for HSE06.", "A doped cell's stress-free phases are searched twice, the second time harder. So a lower form may remain.", "Another quasi-random arrangement of the dopants changed 36 energies between phases by 5% on average, and 27 meV per formula unit at most."], "energy_over_the_wurtzite_phase_meV_per_formula_unit": {"layered hexagonal (held flat)": {"r²SCAN+rVV10": 93.7, "r²SCAN": 105.1, "PBEsol": 107.3, "LDA": 108.9, "HSE06": 120.7, "methods_agree_on_the_sign": "yes"}, "rock salt": {"r²SCAN+rVV10": 111.3, "r²SCAN": 166.9, "PBEsol": 184.3, "LDA": 174.5, "HSE06": 234.0, "methods_agree_on_the_sign": "yes"}, "zinc blende": {"r²SCAN+rVV10": 22.2, "r²SCAN": 22.6, "PBEsol": 18.1, "LDA": 17.4, "HSE06": 26.5, "methods_agree_on_the_sign": "yes"}}, "lowest_of_these": {"r²SCAN+rVV10": "wurtzite", "r²SCAN": "wurtzite", "PBEsol": "wurtzite", "LDA": "wurtzite", "HSE06": "wurtzite"}, "changes": {"from": "ZnO, stress-free", "the layered hexagonal (held flat) phase's energy over the wurtzite phase's, in meV per formula unit": {"r²SCAN+rVV10": -13.9, "r²SCAN": -13.7, "PBEsol": -14.4, "LDA": -15.5, "HSE06": -10.5, "methods_agree_on_the_sign": "yes"}, "the rock salt phase's energy over the wurtzite phase's, in meV per formula unit": {"r²SCAN+rVV10": -40.4, "r²SCAN": -39.0, "PBEsol": -39.9, "LDA": -42.2, "HSE06": -29.4, "methods_agree_on_the_sign": "yes"}, "the zinc blende phase's energy over the wurtzite phase's, in meV per formula unit": {"r²SCAN+rVV10": 4.8, "r²SCAN": 4.6, "PBEsol": 4.1, "LDA": 4.2, "HSE06": 3.6, "methods_agree_on_the_sign": "yes"}, "the wurtzite phase's gap, in eV": {"r²SCAN+rVV10": -0.45, "r²SCAN": -0.45, "PBEsol": -0.41, "LDA": -0.45, "HSE06": -0.57, "methods_agree_on_the_sign": "yes"}, "the wurtzite phase's last filled and first empty levels, in eV": {"HSE06": [-0.06, -0.62]}}, "phases": {"wurtzite": {"search": "PET-MAD relaxed 51 starts, of which 51 kept this phase, and r²SCAN+rVV10 refined 2.", "r²SCAN+rVV10": {"a_A": 3.319, "c_A": 5.303, "c_over_a": 1.597, "mean_u": 0.3824, "least_and_most_buckling_of_a_column_A": [0.43, 0.7], "volume_per_cation_site_A3": 25.3, "by_element": {"Zn": {"coordination": 4.0, "bond_A": 1.973, "bader_charge_e": 1.29}, "Cd": {"coordination": 4.0, "bond_A": 2.177, "bader_charge_e": 1.21}, "O": {"coordination": 3.8, "bond_A": 2.004, "bader_charge_e": -1.27}}}, "r²SCAN": {"a_A": 3.33, "c_A": 5.321}, "PBEsol": {"a_A": 3.321, "c_A": 5.324}, "LDA": {"a_A": 3.278, "c_A": 5.262}, "gap_eV": {"r²SCAN+rVV10": 0.76, "r²SCAN": 0.81, "PBEsol": 0.31, "LDA": 0.36, "HSE06": 2.0}}, "layered hexagonal (held flat)": {"r²SCAN+rVV10": {"a_A": 3.511, "c_A": 4.552, "c_over_a": 1.297, "mean_u": 0.5, "least_and_most_buckling_of_a_column_A": [0.0, 0.0], "volume_per_cation_site_A3": 24.29, "by_element": {"Zn": {"coordination": 4.3, "bond_A": 2.029, "bader_charge_e": 1.3}, "Cd": {"coordination": 4.8, "bond_A": 2.223, "bader_charge_e": 1.23}, "O": {"coordination": 4.2, "bond_A": 2.066, "bader_charge_e": -1.29}}}, "r²SCAN": {"a_A": 3.518, "c_A": 4.581}, "PBEsol": {"a_A": 3.509, "c_A": 4.584}, "LDA": {"a_A": 3.468, "c_A": 4.52}, "gap_eV": {"r²SCAN+rVV10": 0.94, "r²SCAN": 0.99, "PBEsol": 0.48, "LDA": 0.54, "HSE06": 2.09}, "last_filled_and_first_empty_levels'_shifts_from_the_wurtzite_phase_eV": {"HSE06": [-0.06, 0.03]}}, "rock salt": {"search": "PET-MAD relaxed 51 starts, of which 51 kept this phase, and r²SCAN+rVV10 refined 4.", "r²SCAN+rVV10": {"a_A": 4.376, "volume_per_cation_site_A3": 20.95, "by_element": {"Zn": {"coordination": 5.8, "bond_A": 2.142, "bader_charge_e": 1.32}, "Cd": {"coordination": 5.9, "bond_A": 2.283, "bader_charge_e": 1.26}, "O": {"coordination": 5.7, "bond_A": 2.169, "bader_charge_e": -1.31}}}, "r²SCAN": {"a_A": 4.392}, "PBEsol": {"a_A": 4.386}, "LDA": {"a_A": 4.332}, "gap_eV": {"r²SCAN+rVV10": 0.9, "r²SCAN": 0.91, "PBEsol": 0.27, "LDA": 0.41, "HSE06": 1.94}, "last_filled_and_first_empty_levels'_shifts_from_the_wurtzite_phase_eV": {"HSE06": [0.16, 0.1]}}, "zinc blende": {"search": "PET-MAD relaxed 51 starts, of which 51 kept this phase, and r²SCAN+rVV10 refined 2.", "r²SCAN+rVV10": {"a_A": 4.659, "volume_per_cation_site_A3": 25.28, "by_element": {"Zn": {"coordination": 4.0, "bond_A": 1.972, "bader_charge_e": 1.28}, "Cd": {"coordination": 4.0, "bond_A": 2.173, "bader_charge_e": 1.2}, "O": {"coordination": 3.8, "bond_A": 2.003, "bader_charge_e": -1.26}}}, "r²SCAN": {"a_A": 4.675}, "PBEsol": {"a_A": 4.667}, "LDA": {"a_A": 4.608}, "gap_eV": {"r²SCAN+rVV10": 0.66, "r²SCAN": 0.71, "PBEsol": 0.22, "LDA": 0.26, "HSE06": 1.88}, "last_filled_and_first_empty_levels'_shifts_from_the_wurtzite_phase_eV": {"HSE06": [0.0, -0.12]}}}, "r²SCAN+rVV10_structure_of_the_wurtzite_phase": {"cell_A": [[9.958, 0.0, 0.0], [0.0, 11.499, 0.0], [0.0, 0.0, 10.606]], "fractional_positions": {"Zn": "0.9973 0.0057 0.9988; 0.1576 0.2525 0.0041; 0.9984 0.1637 0.2503; 0.1609 0.4132 0.2454; 0.9921 0.0035 0.5008; 0.1532 0.2537 0.4985; 0.9941 0.1671 0.7517; 0.1548 0.4140 0.7563; 0.9975 0.4977 0.9966; 0.0003 0.6692 0.2549; 0.1578 0.9223 0.2552; 0.9951 0.5009 0.5053; 0.1560 0.7530 0.5004; 0.9914 0.6639 0.7438; 0.1566 0.9189 0.7446; 0.3266 0.1749 0.2579; 0.5037 0.4110 0.2534; 0.5084 0.2484 0.4917; 0.3295 0.4939 0.0056; 0.5050 0.7451 0.9936; 0.5044 0.9230 0.2565; 0.5082 0.7511 0.5055; 0.5071 0.9151 0.7435; 0.8365 0.2504 0.9966; 0.6726 0.1622 0.2590; 0.6754 0.9980 0.5013; 0.8348 0.2491 0.5046; 0.6758 0.1615 0.7414; 0.8376 0.4149 0.7521; 0.6706 0.5036 0.9951; 0.8371 0.7491 0.9966; 0.8408 0.9183 0.2526; 0.6745 0.5019 0.5066; 0.8351 0.7513 0.5015; 0.6774 0.6705 0.7523; 0.8393 0.9157 0.7460", "Cd": "0.1543 0.7496 0.9970; 0.3330 0.9963 0.0116; 0.5074 0.2525 0.0093; 0.3329 0.0000 0.4891; 0.3268 0.1649 0.7437; 0.5058 0.4145 0.7451; 0.3355 0.6671 0.2478; 0.3281 0.4954 0.4902; 0.3303 0.6715 0.7482; 0.6736 0.9946 0.0001; 0.8386 0.4135 0.2497; 0.6702 0.6716 0.2477", "O": "0.9995 0.0032 0.1863; 0.1607 0.2481 0.1919; 0.9946 0.1654 0.4373; 0.1431 0.4123 0.4300; 0.9964 0.0065 0.6867; 0.1460 0.2563 0.6842; 0.9991 0.1688 0.9387; 0.1633 0.4160 0.9442; 0.0131 0.5112 0.1821; 0.1548 0.7612 0.2021; 0.9957 0.6633 0.4417; 0.1455 0.9139 0.4399; 0.9979 0.4999 0.6914; 0.1456 0.7563 0.6873; 0.9827 0.6538 0.9284; 0.1525 0.9263 0.9290; 0.3312 0.0048 0.2215; 0.5031 0.2426 0.2155; 0.3282 0.1876 0.4453; 0.5193 0.4142 0.4406; 0.3328 0.9806 0.6953; 0.5152 0.2372 0.6769; 0.3204 0.1760 0.9491; 0.5007 0.4314 0.9488; 0.3339 0.4823 0.1955; 0.5009 0.7707 0.1774; 0.3328 0.6844 0.4572; 0.5191 0.9109 0.4409; 0.3150 0.4898 0.6947; 0.5179 0.7515 0.6903; 0.3409 0.6581 0.9573; 0.4998 0.9038 0.9280; 0.6723 0.9991 0.2055; 0.8326 0.2343 0.1828; 0.6742 0.1627 0.4451; 0.8337 0.4138 0.4547; 0.6733 0.9966 0.6895; 0.8348 0.2524 0.6908; 0.6811 0.1706 0.9262; 0.8328 0.4147 0.9418; 0.6556 0.4938 0.1804; 0.8504 0.7596 0.1826; 0.6706 0.6654 0.4529; 0.8357 0.9137 0.4395; 0.6860 0.5091 0.6923; 0.8352 0.7540 0.6870; 0.6723 0.6679 0.9409; 0.8520 0.9079 0.9311"}}, "run_times": ["one phase's search with PET-MAD, and its r²SCAN+rVV10 relaxations in our DFT code, 2 runs (96 atoms): 112 to 155 s each on 4 vCPUs (AMD EPYC).", "one phase's search with PET-MAD, and its r²SCAN+rVV10 relaxations in our DFT code, 4 runs (96 atoms): 173 to 508 s each on 8 vCPUs (Intel Xeon).", "one route's r²SCAN+rVV10 relaxations and elastic bands in our DFT code, with starts and steps from PET-MAD (96 atoms): 713 s on 8 vCPUs (Intel Xeon).", "r²SCAN+rVV10 single points in our DFT code, with a search for lower electronic states and Bader charges (96 atoms): 1,167 s on 8 vCPUs (AMD EPYC).", "the phases, bands and saddle relaxed again in r²SCAN, in our DFT code, with steps from PET-MAD (96 atoms): 593 s on 8 vCPUs (Intel Xeon).", "r²SCAN single points in our DFT code, with a search for lower electronic states (96 atoms): 166 s on 8 vCPUs (AMD EPYC).", "the phases, bands and saddle relaxed again in PBEsol, in our DFT code, with steps from PET-MAD (96 atoms): 1,013 s on 8 vCPUs (Intel Xeon).", "PBEsol single points in our DFT code, with a search for lower electronic states (96 atoms): 998 s on 8 vCPUs (AMD EPYC).", "the phases, bands and saddle relaxed again in LDA, in our DFT code, with steps from PET-MAD (96 atoms): 383 s on 8 vCPUs (Intel Xeon).", "LDA single points in our DFT code, with a search for lower electronic states (96 atoms): 616 s on 8 vCPUs (AMD EPYC).", "HSE06 single points in our DFT code, with a search for lower electronic states (96 atoms): 6,962 s on 16 vCPUs (AMD EPYC)."]}